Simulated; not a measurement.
{"formula": "CaCu3Ti4O12", "space_group": "Im-3", "property": "dielectric response", "method": {"name": "r²SCAN finite displacements for the vibrations and the Born charges, by forces and Berry phases, and HSE06 perturbation theory for the electronic permittivity, at 0 K, in its magnetic order", "program": "dft", "known_error": "In our tests of this method on magnetic insulators in which HSE06 gave a value, most of them with a U, the electronic permittivity was typically 5% from the measured one (12 crystals, whose mean errors reached 10%), and the static one typically 7% (15, many measured at room temperature, whose mean errors reached 21%)."}, "notes": ["Perturbation theory here doesn't take r²SCAN with spin, so the electronic permittivity is HSE06's, on the same structure.", "The indices and the reflectance, at normal incidence, hold well below the gap and above the vibrations, and the polarisability is by Clausius and Mossotti's relation.", "Tensors have x along a and y in the plane of a and b, and a Born tensor is that of the atom at its site's listed position, with a row for each direction of the field.", "The listed frequencies are harmonic, at Γ and transverse, with each degenerate set given once. Stability away from Γ wasn't calculated.", "The remaining notes are on the crystal's structure and ground state.", "r²SCAN can choose the wrong magnetic order, or give one to a crystal that really has none."], "caution": "Some of these results are doubtful; see the notes after them.", "structure": {"cell": {"a": 7.387}, "sites": [["Ca", "2a", 0, 0, 0], ["Cu", "6b", 0, 0.5, 0.5], ["Ti", "8c", 0.25, 0.25, 0.25], ["O", "24g", 0, 0.1777, 0.3032]], "relaxed_in": "r²SCAN", "starting_structure": "a measured one from the Crystallography Open Database"}, "values": {"static_permittivity": 138, "electronic_permittivity": 5.83, "ionic_permittivity": 132, "refractive_index": 2.41, "principal_refractive_indices": [2.414, 2.414, 2.414], "birefringence": 0.0, "reflectance_below_the_gap": 0.171, "electronic_polarisability_Å3_per_formula_unit": 29.7, "static_permittivity_tensor": [[138, 0, 0], [0, 138, 0], [0, 0, 138]], "electronic_permittivity_tensor": [[5.83, 0, 0], [0, 5.83, 0], [0, 0, 5.83]], "born_charges_e": [{"site": "Ca", "mean": 2.44}, {"site": "Cu", "mean": 1.98, "tensor": [[2.54, 0, 0], [0, 1.19, 0], [0, 0, 2.23]]}, {"site": "Ti", "mean": 6.88, "tensor": [[6.88, 0.25, -0.24], [-0.24, 6.88, 0.25], [0.25, -0.24, 6.88]]}, {"site": "O", "mean": -2.99, "tensor": [[-4.98, 0, 0], [0, -1.98, 0.25], [0, 0.51, -2.02]]}], "infrared_active_frequencies_cm-1": [104, 134, 151, 188, 249, 308, 375, 407, 461, 492, 535], "permittivity_that_each_adds": [105, 0.48, 5.29, 4.14, 11.5, 0.86, 1.93, 2.03, 0.01, 0.73, 0.24], "other_optical_frequencies_cm-1": [86, 139, 289, 297, 406, 408, 432, 448, 507, 509, 569, 731], "highest_polar_longitudinal_frequency_cm-1": 784}, "measured": ["The measured highest Raman-active phonon that isn't an LO mode is 761 cm⁻¹, at room temperature, by Raman scattering, on a polycrystal (Valim et al., Physical Review B, 2004).", "The measured static permittivity is 83, at room temperature, by far-infrared reflectivity, on a single crystal (Kant et al., arXiv:0709.1065, 2007).", "The measured electronic permittivity is 6.5 ± 0.5, from 5 to 295 K, by infrared reflectivity, on a single crystal (Kant et al., arXiv:0709.1065, 2007).", "A measured frequency includes anharmonicity, which a harmonic one leaves out, and a mode that the measurement doesn't see can lie higher.", "A static permittivity can change greatly with temperature where a phonon is soft.", "Measured: electronic permittivity 6.5 (perovskite-derived cubic, single crystal, infrared reflectivity fit).", "Measured: highest zone-centre phonon 763.6 cm⁻¹ (powder, Raman scattering).", "Measured on CaCu3Ti4O12 (Im-3): refractive index 2.85 (film, at 532 nm).", "Measured: static permittivity 100 (perovskite-derived cubic, single crystal, 5 K, far-infrared reflectivity fit).", "Measured: static permittivity 110 (ceramic, bulk grain response, low temperature, approximate, about 90% dense, impedance spectroscopy).", "Measured: static permittivity 83 (perovskite-derived cubic, single crystal, 300 K, far-infrared reflectivity fit)."], "ground_state": {"method": "r²SCAN", "program": "dft", "energy_above_hull_meV_per_atom": 11, "magnetic_order": "antiferromagnetic"}, "notes_on_the_results": {"notes": ["Of the 132 that the ions add to the mean permittivity, 105 comes from the vibration at 104 cm⁻¹ (kinetic energy 50% Ti, 19% Cu, 18% O and 12% Ca) and 11.5 from that at 249 cm⁻¹ (68% O and 24% Cu). The polar vibrations' mean frequency, weighted by what each adds and taken over inverse squares, is 114 cm⁻¹.", "The lowest optical vibration's kinetic energy is 100% Ti, and the highest one's 100% O.", "Where the gap without exact exchange is narrow or closed, as it is here, HSE06's electronic permittivity can be far off.", "The structure's symmetry forbids piezoelectricity.", "For comparison, the crystal was relaxed again and calculated wholly in PBEsol, with a U of 7 eV on Cu. Its volume there is 0.5% smaller. That gives a mean electronic permittivity of 7.83 and a static one of 146, with the lowest vibration at 88 cm⁻¹. That relaxation, and any run in PBEsol with phonons or Berry phases, count in this record's times, but not in its values.", "The remaining notes are on the crystal's structure and ground state.", "Without a U, the gap in r²SCAN of a compound with moments on an open d shell can be several times too narrow."]}, "run_times": {"this_property": ["r²SCAN finite-difference Γ-point phonons with their ground state, 2 runs (40 atoms, spin-polarised): 10 min (54 k-points) and 44 min (250 k-points) on 16 vCPUs (AMD EPYC).", "r²SCAN single point with Berry-phase polarisation, 9 runs (40 atoms, 5×5×5 k-mesh, spin-polarised): 1.9 to 11 min each on 16 vCPUs (AMD EPYC), summing to 52 min.", "HSE06 single point (40 atoms, 3×3×3 k-mesh, spin-polarised): 74 s on 16 vCPUs (AMD EPYC).", "HSE06 DFPT permittivity and Born charges with their ground state (40 atoms, 3×3×3 k-mesh, spin-polarised): 9.7 min on 32 vCPUs (AMD EPYC).", "PBEsol+U single point, 2 runs (40 atoms, 3×3×3 k-mesh, spin-polarised): 23 to 25 s each on 4 vCPUs.", "PBEsol+U single point (40 atoms, 5×5×5 k-mesh, spin-polarised): 14 s on 16 vCPUs (Intel Xeon).", "PBEsol+U search for the lowest filling of the orbitals (40 atoms, 2×2×2 k-mesh, spin-polarised, light settings): 51 s on 4 vCPUs (Intel Xeon).", "PBEsol+U relaxation (40 atoms, 3×3×3 k-mesh, spin-polarised, 5 steps): 13 s on 16 vCPUs (AMD EPYC).", "PBEsol+U single point with band energies, 2 runs (40 atoms, 5×5×5 k-mesh, spin-polarised): 16 s (bands at 17 k-points) and 16 s (bands at 10 k-points) on 16 vCPUs (AMD EPYC).", "PBEsol+U DFPT Γ-point phonons, permittivity and Born charges with their ground state (40 atoms, 54 k-points, 96-point k-mesh for the field's response in a reduced basis, spin-polarised): 31 min on 32 vCPUs (Intel Xeon).", "Together these used 51 vCPU-hours."]}}